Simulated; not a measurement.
{"formula": "ZnIn2SnCl6", "space_group": "P1", "property": "Mössbauer parameters", "of": {"nucleus": "119Sn"}, "method": {"name": "r²SCAN+rVV10", "program": "dft", "known_error": "In our tests its isomer shifts missed 27 measured ones by 0.12 mm/s on average, and its splittings were typically a quarter off, and too large for tin(II)."}, "notes": ["The parameters are for atoms at rest. Velocities are for the γ ray of 23.87 keV. The splitting has the sign of eQVzz, for the excited level's tabulated quadrupole moment Q of −132 mb (Stone, IAEA, INDC(NDS)-0833, 2021).", "The isomer shift is against CaSnO₃ or SnO₂, from the density at the nucleus by a straight line that is fitted to the measured shifts of 27 sites. How well it ranks similar crystals hasn't been tested.", "Spin–orbit coupling is left out, which can move the gradients at and beside In and Sn. In our tests it moved some heavy elements' by next to nothing, and Bi's in Bi₂Se₃ by over half.", "The remaining notes are on the crystal's structure and ground state.", "The gap of a halide in r²SCAN+rVV10 is typically 25 to 35% too narrow, by our tests."], "caution": "The crystal's structure or ground state is in some doubt; see the notes after the results.", "structure": {"cell": {"a": 6.398, "b": 8.257, "c": 7.109, "alpha": 54.06, "beta": 68.64, "gamma": 75.66}, "sites": [["Zn", "1a", 0, 0, 0], ["In", "1a", 0.2829, 0.2296, 0.2118], ["In", "1a", 0.7211, 0.7794, 0.78], ["Sn", "1a", 0.4403, 0.5126, 0.387], ["Cl", "1a", 0.1096, 0.3202, 0.802], ["Cl", "1a", 0.0912, 0.8542, 0.3519], ["Cl", "1a", 0.1971, 0.8543, 0.8009], ["Cl", "1a", 0.7014, 0.1981, 0.4279], ["Cl", "1a", 0.6056, 0.5278, 0.6399], ["Cl", "1a", 0.6303, 0.9917, 0.0719]], "relaxed_in": "r²SCAN+rVV10", "starting_structure": "a calculated one from the Alexandria database"}, "values": {"sites": {"Sn": {"isomer_shift_mm_per_s": 3.65, "quadrupole_splitting_mm_per_s": 1.54, "Vzz_1e21_V_per_m2": -18.2, "asymmetry": 0.32, "Vzz_axis": "at 18° to its shortest bond (to Cl)"}}}, "ground_state": {"method": "r²SCAN+rVV10", "program": "dft", "energy_above_hull_meV_per_atom": 58, "magnetic_order": "none"}, "notes_on_the_results": {"notes": ["By Löwdin's projections, Sn's valence shell holds 1.79 s and 1.50 p electrons, of which the p orbital along the axis of Vzz holds 0.59 electrons, and the two across it 0.46 each on average. These counts move charge from anions to cations, so they compare only between sites with like neighbours, and to about 0.03 electron. In our tests an imbalance of under 0.2 electron followed the gradient poorly. In a few test crystals an s electron was worth about +3.6 mm/s of shift, and a p electron −0.4.", "The remaining notes are on the crystal's structure and ground state.", "The crystal's relaxation moved far from the starting structure."]}, "run_times": {"this_property": ["r²SCAN+rVV10 single point with electric field gradients (10 atoms, 144 k-points): 28 s on 16 vCPUs (Intel Xeon).", "r²SCAN+rVV10 single point (10 atoms, 144 k-points): 12 s on 16 vCPUs (AMD EPYC).", "Together these used 11 vCPU-minutes."]}}